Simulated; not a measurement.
{"formula": "CdZnTeSe", "space_group": "P3m1", "property": "electric field gradients and quadrupole couplings", "method": {"name": "r²SCAN+rVV10", "program": "dft", "known_error": "In our tests on 74 crystals, 83 quadrupole couplings of various elements lay typically 10% from the measured ones, and within 25% four times in five, though small ones can be far off."}, "notes": ["The gradients are for atoms at rest. Vzz is the tensor's principal value of largest size. A coupling is the size of eQVzz/h, for the isotope's tabulated quadrupole moment Q (Stone, IAEA, INDC(NDS)-0833, 2021).", "Spin–orbit coupling is left out, which can move the gradients at and beside Te. In our tests it moved some heavy elements' by next to nothing, and Bi's in Bi₂Se₃ by over half.", "The remaining notes are on the crystal's structure and ground state.", "The ground state's two gaps alone don't show whether spin–orbit coupling has inverted the bands.", "With spin–orbit coupling a gap in r²SCAN+rVV10 is usually too narrow, unless the bands are inverted, so it needn't be nearer the real one than the gap without."], "caution": "The crystal's structure or ground state is in some doubt; see the notes after the results.", "values": {"sites": {"Cd": {"Vzz_1e21_V_per_m2": -1.97, "asymmetry": 0.0}, "Zn": {"Vzz_1e21_V_per_m2": -0.37, "asymmetry": 0.0, "Vzz_axis": "along c (towards a neighbouring Te)", "isotope": "67Zn", "quadrupole_coupling_size_MHz": 1.08, "highest_NQR_line_MHz": 0.325}, "Te": {"Vzz_1e21_V_per_m2": 16.0, "asymmetry": 0.0}, "Se": {"Vzz_1e21_V_per_m2": -4.49, "asymmetry": 0.0}}}, "structure": {"cell": {"a": 4.268, "c": 7.159}, "sites": [["Cd", "1a", 0, 0, 0], ["Zn", "1b", "1/3", "2/3", 0.4616], ["Te", "1b", "1/3", "2/3", 0.8285], ["Se", "1a", 0, 0, 0.3667]], "relaxed_in": "r²SCAN+rVV10", "starting_structure": "a calculated one from the Alexandria database"}, "ground_state": {"method": "r²SCAN+rVV10", "program": "dft", "energy_above_hull_meV_per_atom": 107, "magnetic_order": "none"}, "notes_on_the_results": {"notes": ["The remaining notes are on the crystal's structure and ground state.", "In r²SCAN+rVV10, a gap as narrow as this crystal's is often half the real one, or less."]}, "run_times": {"this_property": ["r²SCAN+rVV10 single point with electric field gradients (4 atoms, 450 k-points): 9 s on 4 vCPUs (AMD EPYC)."]}}